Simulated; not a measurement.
{"fragment": "chd", "formula": "C6H8", "abbreviations": {"chd": "1,3-cyclohexadiene, C6H8"}, "face": "CsCl-type RuSi(110)", "about": "Part of a network of reactions for the thermal atomic layer deposition of RuSi on itself. The slab was cut from the crystal at rev-vdW-DF2's lattice (a = 2.931 Å), and is 6.3 Å thick, with its lowest 50% of atoms held and Ru and Si outermost. In rev-vdW-DF2 it had the lowest surface energy of 8 endings of 5 low-index faces that aren't polar, each in its smallest cell, at chemical potentials midway between those of the film's equilibria with its two neighbouring solids. In rev-vdW-DF2's tests of this slab with Cl, CO and an adatom, a finer k-mesh than the energies' moved an energy of adsorption by up to 0.03 eV (1.5%), a wider cell (where the site was the same) by 0.02 eV (1.1%), and more held layers by 0.04 eV (2.2%), where the percentages are of those energies' mean size. The film is taken to be this form of the crystal, though it may grow in another, or be amorphous.", "method": "Plane-wave PAW DFT. rev-vdW-DF2 made the structures and vibrations, from starts that learned potentials proposed, and r²SCAN+rVV10, optB88-vdW and RPBE are single points on those structures. optB88-vdW is close kin to rev-vdW-DF2, so their agreement shows little, and RPBE has no dispersion, so it binds large fragments too weakly. A star marks what is adsorbed. Each fragment is alone in its cell on a clean face, where a film that grows is crowded and rough. Energies are electronic, with no zero-point energy unless they say so. The slab is Ru32Si32, with its lowest 32 atoms held, in a cell of 0.97 nm² by 22.5 Å, with a dipole correction. Its k-mesh is 2×2 shifted for structures and 3×3 for energies, which are extrapolated from a Gaussian smearing of 0.2 eV. Each energy had a search for lower electronic states. rev-vdW-DF2's also tested for a magnet, and the other methods have spin only where it found one. Free molecules and solids were relaxed in rev-vdW-DF2 too, in cells and meshes of their own, and each method has one cutoff for them and the slab. Atoms count as bonded within 1.22 times the sum of their covalent radii plus 0.1 Å, and hollows of different stacking aren't told apart. Wavenumbers are with the slab held still, so by the reduced mass the stretch of a bond to one of its atoms is too low, by up to about half where that atom is much the lighter.", "search": "The learned potential PET-MAD relaxed 112 starts, which were made by docking it at random sites. It then tried 96 changes to the lowest. Another learned potential relaxed 144 more starts. DFT relaxed 3 of the proposed structures.", "known_errors": ["Against 9 binding energies of H, O and small molecules on Ru, Rh and Ir, derived from measurements, the mean absolute error was 0.33 eV (29% of the mean size) in rev-vdW-DF2, 0.49 (43%) in r²SCAN+rVV10, 0.33 (29%) in optB88-vdW and 0.29 (25%) in RPBE. In rev-vdW-DF2, all of them were too strong. RPBE's error is mostly that of NH₃ and two alkanes, which it binds too weakly or not at all. In rev-vdW-DF2, 7 differences between them of over 0.2 eV (0.61 on average) were 25% off, and 100% had the right sign. So rev-vdW-DF2 missed our pass mark (0.2 eV and 25%, with differences under 50% off and 85% right in sign). Trends between faces are barely tested. No measured case had a halogen, a precursor or a large ligand, or was on Mo or a compound.", "A random 75 early fragments were searched again, about three times as hard and from another seed. In rev-vdW-DF2 that found a state over 0.1 eV lower (3% of a mean formation energy) in 6 of them, by at most 0.8 eV. The larger ones among them had had about 50 to 65 starts on PET-MAD, where later ones have 112."], "first_starts_that_became_something_else_on_PET-MAD": {"cyclo[CCHCH2CH2CHCH]* + H*": 3, "[CH]1[CH2][CH2][CH]2[CH][CH]12*": 3, "CHCHCH2CH2CHCH*": 1}, "adsorption_energy_eV": {"reaction": "chd(g) → chd*", "rev-vdW-DF2": -1.53, "r²SCAN+rVV10": -1.67, "optB88-vdW": -1.41, "RPBE": -0.05, "range": "1.62 eV, 139% of their mean size (0.26 eV without RPBE)", "signs": "agree"}, "formation_energy_eV": {"reaction": "6 CH4(g) → chd* + 8 H2(g)", "rev-vdW-DF2": 5.02, "r²SCAN+rVV10": 5.73, "optB88-vdW": 5.09, "RPBE": 7.21, "range": "2.19 eV, 38% of their mean size (0.71 eV without RPBE)", "signs": "agree"}, "desorption": {"about": "Whole, by detailed balance with an ideal gas, assuming that every collision sticks with no barrier, on 15 sites a nm². It may react sooner. The adsorbate's atoms vibrate harmonically on a rigid slab, with imaginary modes and those under 50 cm⁻¹ raised to that, which understates the entropy of what is loosely bound.", "°C": [200, 300, 400], "rev-vdW-DF2_zero_point_change_on_adsorbing_eV": 0.04, "free_energy_of_adsorption_at_10_Pa_eV": {"rev-vdW-DF2": [-0.13, 0.16, 0.44], "r²SCAN+rVV10": [-0.26, 0.02, 0.3], "optB88-vdW": [-0.01, 0.28, 0.56]}, "log10_rate_constant_per_s": {"rev-vdW-DF2": [2.6, 5.3, 7.1], "r²SCAN+rVV10": [1.2, 4.1, 6.1], "optB88-vdW": [3.9, 6.4, 8.1], "range": [2.7, 2.3, 2.0]}, "unbound_at_this_structure_or_too_weakly_bound_for_a_rate_in": ["RPBE"]}, "in_rev-vdW-DF2": {"bonded": "C to 1 Ru (×4)", "bonds_to_the_slab_Å": {"C1–Ru(s)": [2.3], "C3–Ru(s)": [2.3], "C5–Ru(s)": [2.33], "C13–Ru(s)": [2.33]}, "own_bonds_Å": {"C1–C3": 1.48, "C3–C5": 1.41, "C5–C7": 1.51, "C7–C10": 1.55, "C1–C13": 1.41, "C10–C13": 1.51}, "bader_charge_e": -0.2, "bader_charges_e": {"C1": -0.12, "C3": -0.12, "C5": -0.1, "C7": 0.03, "C10": 0.03, "C13": -0.1}, "work_function_eV": {"clean": 5.14, "with_it": 4.19}, "d_band_centre_of_the_bonded_atoms_when_clean_eV": -1.33, "largest_move_of_a_slab_atom_Å": 0.21, "wavenumbers_cm-1": "91 96 124 177 200 279 288 393 521 533 557 755 787 806 823 862 876 884 956 974 994 1071 1139 1162 1187 1229 1265 1312 1329 1369 1410 1418 1442 1473 2864 2872 2906 2926 3043 3046 3056 3063", "poses_and_their_eV_above_it_on_the_structures_mesh": [["C to 1 Ru (×4)", 0.0], ["C to 1 Ru (×2)", 0.33], ["C to 1 Ru (×3); C to 1 Si", 0.55]], "structure_Å": "C1 0.00 0.00 2.14; H2 -0.49 0.95 2.36; C3 -0.86 -1.20 2.14; H4 -1.92 -1.04 2.36; C5 -0.30 -2.48 2.32; H6 -1.00 -3.28 2.59; C7 1.09 -2.65 2.88; H8 0.95 -2.99 3.93; H9 1.61 -3.49 2.38; C10 2.00 -1.40 2.88; H11 2.28 -1.16 3.92; H12 2.96 -1.62 2.37; C13 1.39 -0.12 2.32; H14 1.93 0.79 2.60; Ru(s) 0.94 0.19 0.06; Ru(s) -0.73 -2.17 0.06"}, "run_times": ["a search for a fragment's poses with the learned potential PET-MAD (78 atoms): 543 s on 16 vCPUs (AMD EPYC).", "relaxations with a learned potential, and not DFT (78 atoms): 22 s on one shared H100.", "rev-vdW-DF2 relaxation of a slab, 4 runs (64 to 78 atoms): 22 to 140 s each on 16 vCPUs (AMD EPYC).", "rev-vdW-DF2 single point on a slab, with a search for lower electronic states, 3 runs (64 to 78 atoms): 13 to 165 s each on 16 vCPUs (AMD EPYC).", "r²SCAN+rVV10 single point on a slab, with a search for lower electronic states, 2 runs (64 to 78 atoms): 57 to 116 s each on 16 vCPUs (AMD EPYC).", "optB88-vdW single point on a slab, with a search for lower electronic states, 2 runs (64 to 78 atoms): 25 to 27 s each on 16 vCPUs (AMD EPYC).", "RPBE single point on a slab, with a search for lower electronic states, 2 runs (64 to 78 atoms): 15 to 20 s each on 16 vCPUs (AMD EPYC).", "rev-vdW-DF2 force constants of an adsorbate by finite differences in the DFT code, 3 runs (78 atoms): 220 to 631 s each on 16 vCPUs (AMD EPYC, Intel Xeon)."]}